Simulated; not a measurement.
{"formula": "CuNi2O4", "space_group": "Fd-3m", "property": "phonon-limited electrical resistivity", "method": {"name": "An attempt at harmonic phonons and their coupling to each spin's electrons by linear response in PBEsol, without spin–orbit coupling, and then at the Boltzmann equation with the spins held as they came out, whose result our own script scales to the converged plasma energies", "program": "dft"}, "notes": ["Magnons and disorder of the spins are left out. They add to the resistivity and mix the two spins' currents, the more so the nearer the ordering temperature is, which isn't calculated here.", "These numbers are for spins that are held in order, which can itself make directions differ. If the real crystal orders only below 300 K, or not at all, then at 300 K its current isn't polarised, and any disordered moments may scatter more than the phonons do.", "It's in PBEsol since we don't run r²SCAN's linear response on magnets.", "The remaining notes are on the crystal's structure and ground state.", "Without a U, r²SCAN can turn an insulating oxide or halide with moments into a metal.", "r²SCAN can give a metal moments that are too large, or that the real one lacks, and can choose the wrong order."], "caution": "Some of these results are doubtful; see the notes after them.", "structure": {"origin_choice": 2, "cell": {"a": 8.112}, "sites": [["Cu", "8a", 0.125, 0.125, 0.125], ["Ni", "16d", 0.5, 0.5, 0.5], ["O", "32e", 0.2624, 0.2624, 0.2624]], "relaxed_in": "r²SCAN", "starting_structure": "a calculated one from the Materials Project"}, "values": {"resistivity_300K_microohm_cm": null}, "ground_state": {"method": "r²SCAN", "program": "dft", "energy_above_hull_meV_per_atom": 0, "magnetic_order": "ferrimagnetic"}, "notes_on_the_results": {"notes": ["No value is given. PBEsol loses or turns 65% of its moments, so the response would be of another state than the ground state's. Either state may be the real one.", "The run's numbers follow all the same. They may be far off.", "The DFT code relaxed the crystal again in PBEsol, starting from the ground state's magnetic order, where its volume is 1.4% smaller. The moments within its atoms' spheres are 65% below the ground state's, and its net moment is 0.78 μB per formula unit, against the ground state's 1.00. Linear response gave its harmonic phonons and their coupling to each spin's electrons, on a mesh that stands for a supercell 11 Å wide.", "With the spins held as they came out, the Boltzmann equation gives a perfect crystal 98.7 μΩ cm from phonons at 300 K. The mean free path, weighted by the current, is 4.68 nm.", "Carriers, in PBEsol: those of the majority spin have a plasma energy of 2.00 eV and 0.48 states per eV per atom, with λ = 1.41 and λ_tr = 1.31. Those of the minority have a plasma energy of 1.27 eV and 0.10 states per eV per atom, with λ = 0.22 and λ_tr = 0.22. λ_tr counts each collision by how much it turns the current.", "By Ziman's formula, each spin's conductivity goes as its plasma energy squared over λ_tr. If only phonons scatter, and no collision flips a spin, the current's spin polarisation is then −44%.", "By Drude's formula, the resistivity is scaled from the plasma energies on the Fermi surface's mesh to the converged ones. On half as many points along each axis of that mesh, it differs by 2%. For a spin that carries much of the current, the density of states on the mesh for the Fermi surface is 6% below the converged one, so λ is probably about as much too low. The phonons' own mesh wasn't refined."], "on_the_method": {"known_error": "It leaves out magnons and disorder of the spins, and in our tests it gave 0.24 to 0.79 times the measured resistivities of seven magnets that are ordered at 300 K, and Fe's current a polarisation of 21%, against 77% measured in a film (arXiv:2412.20531). Those runs had passed the checks that this one failed."}}, "run_times": {"this_property": ["PBEsol single point, 2 runs (14 atoms, spin-polarised): 8 s (4×4×4 k-mesh) and 15 s (9×9×9 k-mesh) on 4 vCPUs (AMD EPYC).", "PBEsol relaxation (14 atoms, 7×7×7 k-mesh, spin-polarised, 5 steps): 9 s on 16 vCPUs (AMD EPYC).", "PBEsol DFPT electron–phonon coupling with its ground state and Boltzmann resistivity (14 atoms, 6×6×6 k-mesh, 2×2×2 q-mesh, 14×14×14 fine k- and q-mesh, spin-polarised): 13 min on 60 vCPUs (Intel Xeon).", "Together these used 13 vCPU-hours."]}}